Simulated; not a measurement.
{"material": "amorphous SiO₂/largely crystalline HfO₂ with an oxide layer of 75% Ga and 25% Sn", "family": "dipole layers between amorphous silica and largely crystalline hafnia", "design": {"dopant": "Ga", "codopant": "Sn", "share": 25}, "added_cations_1e14_per_cm2": {"Ga": 5.44, "Sn": 1.81}, "method": "Learned potentials made this structure. NEP89 quenched the two films, and PET-MAD relaxed them, and then, with every mass set to 25 u, melted the middle of the stack at 5000 K, held it at 3200 K for 4.5 ps, cooled it to 1400 K in 9 ps and then to 100 K, and relaxed it. r²SCAN at 500 eV (PAW, Γ point, dipole correction) then relaxed it for up to 12 steps, towards 0.12 eV/Å. Atoms tagged 0 stayed where the potentials put them, and those tagged 2 moved as one body. The undoped stacks' and crystalline oxides' values were calculated beforehand in the DFT code, with the same PAW files. A threshold shift is the vacuum step of a blank, which is the same stack with a layer of HfO₂, less this stack's.", "check_against_measurements": "This method missed its check: for six elements, differences between mean shifts were 0.32 V off, where 0.25 was allowed and predicting no change gives 0.44. That supports a large change's direction, and not its size. The other quantities are unchecked. No measured shift was compared for Ga. No measured shift was compared for Sn.", "limits": "There is no silicon channel, gate metal or fixed charge, and the layer was put at the interface by hand. The potentials have no explicit long-range electrostatics. PET-MAD's energies favour large dipoles more than r²SCAN's do, so it probably exaggerates differences between layers. The slab's free faces can set its gap. The melt's height is fixed by an assumed volume for each oxide, which the added thickness mostly repeats.", "note": "This is one small glass. Its step scatters from glass to glass by 0.6 to 1.2 V, depending on the layer, so only the mean of many is a prediction. A state's shares are as the DFT code divides it among the atoms, and another division would give other shares.", "zero_of_the_shifts": "The blank only adds HfO₂ to HfO₂, which should shift nothing, yet its vacuum step lies 0.26 ± 0.05 V from that of the stack with no layer, for an unknown cause. So the zero of these shifts is unsure by about that much, and those from the blank were mostly more negative than the measured ones.", "threshold_shift_of_all_cells_V": {"mean": 0.078, "standard_error": 0.067, "cells": 119, "mean_from_the_stack_with_no_layer": 0.344}, "r2SCAN": {"vacuum_step_hafnia_less_silica_eV": -1.512, "slab_gap_eV": 3.998, "highest_filled_state_shares": {"Si": 0.02, "O": 0.7, "Hf": 0.02, "Sn": 0.26, "Ga": 0.01}, "lowest_empty_state_shares": {"Si": 0.02, "O": 0.61, "Hf": 0.07, "Sn": 0.22, "Ga": 0.07}, "threshold_shift_V": -0.016, "largest_force_left_eV_per_angstrom": 0.957, "dopants": {"Ga": {"effective_coordination_number": 4.17, "oxygen_bond_angstrom": 1.862, "share_of_its_oxygens_on_Si": 0.18, "share_of_its_oxygens_on_Hf": 0.73}, "Sn": {"effective_coordination_number": 4.43, "oxygen_bond_angstrom": 2.2, "share_of_its_oxygens_on_Si": 0.5, "share_of_its_oxygens_on_Hf": 0.7}}, "Si_O_Si_bridges": 42, "oxygens_on_one_Si": 12, "O_O_bonds": 1}, "structure_from_the_learned_potentials": {"cell_angstrom": [10.5, 10.5, 29.0], "elements": "Si O O O O O O O O O Si O Si O O Si Si Si O O O O Si O O O O O Si O O Si O O O Si Si O O O O O O O O Si O Si O O Si Si Si O Si Si Si Si O O Si O O Si O O O Si O O Si O O O Hf Hf Hf O O Hf Hf O O O O Hf O O O Hf O O Hf O O O Hf O O Hf Hf Hf O Hf O O O O Hf O Hf O O O Hf Hf O O O O Hf O Hf O Hf O O O O Hf O O O O O O O Hf O O O O Hf Hf O O Sn Ga Sn O O Ga Ga Ga O O O O O O Ga O Ga O O", "tags": "101111111000101100001001001001001111110001001000101111111000110011000111211211111111222211121212121221211221222221112122212122121222112111211222111111111111111111111", "positions_angstrom": [[6.726, 4.054, 11.54], [1.604, 3.578, 8.717], [9.246, 1.508, 9.6], [10.236, 3.666, 10.617], [7.68, 5.284, 12.012], [8.107, 9.701, 9.932], [7.723, 10.254, 12.55], [5.748, 4.612, 10.364], [5.668, 9.559, 10.777], [5.848, 6.997, 9.079], [1.526, 3.075, 7.184], [8.261, 9.441, 5.452], [9.235, 2.424, 10.926], [1.726, 1.472, 7.118], [9.874, 6.765, 11.849], [0.429, 7.985, 11.93], [8.939, 3.014, 6.098], [4.393, 4.19, 7.126], [9.164, 0.213, 7.575], [5.529, 4.785, 6.067], [3.09, 9.076, 10.061], [5.599, 0.946, 6.281], [9.341, 0.075, 5.958], [10.404, 8.846, 13.244], [7.541, 5.536, 7.637], [2.897, 3.779, 6.52], [4.016, 0.992, 10.526], [0.413, 10.182, 5.696], [8.28, 0.438, 8.896], [1.904, 7.423, 12.266], [4.138, 5.215, 8.358], [7.196, 8.347, 6.085], [1.682, 5.376, 10.723], [7.374, 7.856, 11.711], [1.499, 0.603, 10.156], [2.152, 1.323, 14.306], [1.601, 9.568, 9.606], [3.281, 5.315, 12.988], [1.435, 9.415, 7.936], [3.192, 10.084, 6.048], [8.231, 4.339, 5.395], [9.716, 1.654, 12.241], [5.116, 2.912, 7.821], [6.744, 0.899, 8.611], [8.418, 6.582, 9.761], [7.1, 5.345, 6.077], [7.702, 2.66, 7.122], [7.386, 6.855, 8.58], [7.906, 4.214, 15.217], [7.171, 6.848, 5.397], [1.29, 3.894, 10.269], [4.905, 5.806, 9.669], [2.562, 1.374, 11.155], [7.704, 2.938, 10.929], [4.409, 10.038, 9.909], [8.337, 6.613, 11.394], [7.219, 9.409, 11.291], [1.708, 10.411, 6.68], [7.702, 8.119, 7.614], [9.097, 1.572, 5.307], [2.154, 7.6, 16.093], [3.372, 0.521, 15.034], [4.488, 10.1, 8.277], [6.295, 1.896, 7.419], [0.503, 8.736, 10.474], [2.462, 1.021, 12.709], [5.653, 8.899, 6.102], [4.717, 10.113, 6.668], [10.487, 3.394, 6.609], [2.302, 2.946, 11.078], [2.721, 6.121, 11.726], [3.957, 6.507, 10.746], [4.688, 5.962, 23.693], [8.974, 5.608, 19.207], [4.645, 6.144, 17.842], [6.126, 9.466, 22.166], [8.195, 2.641, 16.412], [1.74, 4.415, 17.838], [0.788, 0.75, 18.115], [7.608, 0.663, 19.476], [10.061, 9.673, 17.535], [0.446, 7.79, 18.359], [3.437, 9.609, 19.126], [6.522, 5.857, 19.894], [2.246, 5.964, 23.642], [0.876, 2.465, 22.161], [9.938, 9.464, 23.693], [5.012, 0.715, 21.875], [5.725, 7.944, 18.09], [5.056, 2.382, 18.278], [8.498, 9.145, 18.772], [10.26, 7.715, 21.878], [2.123, 7.794, 19.504], [5.013, 7.714, 21.88], [3.782, 5.04, 16.194], [10.262, 4.215, 21.877], [9.372, 0.361, 13.712], [2.246, 2.465, 23.634], [5.784, 2.441, 15.717], [8.792, 4.213, 23.27], [6.129, 2.464, 22.171], [7.666, 4.088, 19.602], [9.938, 5.964, 23.693], [7.646, 7.178, 18.632], [3.594, 6.254, 19.628], [5.012, 4.213, 21.879], [2.287, 0.712, 21.679], [9.748, 3.625, 17.439], [0.877, 5.965, 22.167], [2.246, 9.468, 23.64], [3.54, 4.212, 23.267], [7.497, 2.467, 23.649], [7.54, 4.21, 21.686], [6.001, 0.542, 18.045], [2.728, 4.258, 19.633], [0.08, 5.762, 17.947], [7.539, 0.72, 21.686], [1.138, 2.599, 19.954], [7.539, 7.714, 21.685], [4.687, 9.464, 23.69], [3.54, 0.713, 23.265], [4.519, 4.288, 18.584], [6.126, 5.963, 22.169], [6.324, 2.351, 20.072], [3.541, 7.713, 23.268], [7.496, 9.468, 23.64], [6.651, 5.957, 17.219], [2.29, 4.216, 21.68], [1.17, 9.556, 20.126], [8.791, 7.714, 23.269], [9.94, 2.463, 23.69], [10.26, 0.714, 21.875], [6.334, 9.664, 20.156], [9.004, 6.866, 16.982], [4.687, 2.462, 23.693], [3.684, 2.285, 19.895], [3.271, 2.051, 17.446], [2.303, 0.796, 19.507], [7.497, 5.965, 23.642], [2.247, 2.895, 14.782], [1.127, 5.86, 19.914], [2.289, 7.714, 21.684], [0.877, 9.464, 22.165], [8.792, 0.714, 23.269], [8.416, 6.947, 14.333], [3.304, 7.543, 14.983], [9.98, 7.8, 15.08], [10.256, 2.275, 18.648], [5.37, 0.455, 14.967], [0.935, 6.427, 15.914], [1.136, 8.878, 16.073], [2.684, 3.503, 16.412], [6.187, 3.786, 14.48], [3.994, 5.908, 14.521], [8.869, 2.399, 19.898], [9.201, 9.534, 15.734], [8.823, 1.007, 17.764], [2.926, 7.403, 17.529], [5.814, 5.623, 14.565], [8.272, 1.448, 14.891], [7.462, 6.01, 15.539], [0.645, 0.82, 14.562], [5.191, 9.511, 18.752], [5.935, 3.374, 12.762], [6.956, 3.264, 17.895]]}, "structure_after_r2SCAN": {"cell_angstrom": [10.5, 10.5, 29.0], "elements": "Si O O O O O O O O O Si O Si O O Si Si Si O O O O Si O O O O O Si O O Si O O O Si Si O O O O O O O O Si O Si O O Si Si Si O Si Si Si Si O O Si O O Si O O O Si O O Si O O O Hf Hf Hf O O Hf Hf O O O O Hf O O O Hf O O Hf O O O Hf O O Hf Hf Hf O Hf O O O O Hf O Hf O O O Hf Hf O O O O Hf O Hf O Hf O O O O Hf O O O O O O O Hf O O O O Hf Hf O O Sn Ga Sn O O Ga Ga Ga O O O O O O Ga O Ga O O", "tags": "101111111000101100001001001001001111110001001000101111111000110011000111211211111111222211121212121221211221222221112122212122121222112111211222111111111111111111111", "positions_angstrom": [[6.675, 4.094, 11.49], [1.604, 3.578, 8.717], [9.221, 1.531, 9.594], [10.15, 3.75, 10.545], [7.626, 5.299, 12.009], [8.098, 9.694, 9.925], [7.565, 10.347, 12.461], [5.626, 4.661, 10.416], [5.595, 9.6, 10.743], [5.848, 6.997, 9.079], [1.526, 3.075, 7.184], [8.261, 9.441, 5.452], [9.171, 2.504, 10.858], [1.726, 1.472, 7.118], [9.816, 6.85, 11.85], [0.346, 8.087, 11.808], [8.939, 3.014, 6.098], [4.393, 4.19, 7.126], [9.164, 0.213, 7.575], [5.529, 4.785, 6.067], [3.019, 9.14, 10.075], [5.599, 0.946, 6.281], [9.341, 0.075, 5.958], [10.349, 9.068, 13.049], [7.541, 5.536, 7.637], [2.897, 3.779, 6.52], [3.935, 1.025, 10.587], [0.413, 10.182, 5.696], [8.28, 0.438, 8.896], [1.82, 7.537, 12.152], [4.138, 5.215, 8.358], [7.196, 8.347, 6.085], [1.601, 5.432, 10.659], [7.272, 7.886, 11.674], [1.414, 0.622, 10.19], [1.79, 1.807, 14.159], [1.546, 9.606, 9.57], [3.258, 5.497, 12.875], [1.435, 9.415, 7.936], [3.192, 10.084, 6.048], [8.231, 4.339, 5.395], [9.63, 1.758, 12.194], [5.116, 2.912, 7.821], [6.744, 0.899, 8.611], [8.392, 6.577, 9.785], [7.1, 5.345, 6.077], [7.702, 2.66, 7.122], [7.386, 6.855, 8.58], [7.807, 4.495, 14.977], [7.171, 6.848, 5.397], [1.216, 3.942, 10.231], [4.854, 5.858, 9.639], [2.461, 1.42, 11.159], [7.615, 2.96, 10.88], [4.334, 10.084, 9.889], [8.276, 6.656, 11.412], [7.133, 9.419, 11.212], [1.708, 10.411, 6.68], [7.702, 8.119, 7.614], [9.097, 1.572, 5.307], [2.059, 7.876, 15.808], [3.183, 1.418, 15.148], [4.488, 10.1, 8.277], [6.295, 1.896, 7.419], [0.397, 8.756, 10.335], [2.344, 1.129, 12.774], [5.653, 8.899, 6.102], [4.717, 10.113, 6.668], [10.487, 3.394, 6.609], [2.174, 2.988, 11.108], [2.633, 6.24, 11.598], [3.86, 6.63, 10.623], [4.472, 6.146, 23.265], [8.774, 5.806, 18.867], [4.582, 6.348, 17.59], [5.911, 9.649, 21.738], [8.174, 2.84, 16.042], [1.645, 4.634, 17.423], [0.668, 0.972, 17.717], [7.396, 0.893, 19.085], [9.962, 9.862, 17.275], [0.311, 7.93, 17.992], [3.256, 9.757, 18.765], [6.256, 6.075, 19.516], [2.031, 6.148, 23.214], [0.661, 2.648, 21.733], [9.723, 9.648, 23.265], [4.796, 0.899, 21.447], [5.621, 8.158, 17.72], [4.988, 2.585, 17.547], [8.386, 9.369, 18.482], [10.045, 7.898, 21.45], [1.981, 7.946, 19.129], [4.798, 7.897, 21.452], [3.746, 5.409, 15.81], [10.047, 4.399, 21.449], [9.192, 0.447, 13.608], [2.031, 2.649, 23.206], [5.569, 2.822, 15.417], [8.577, 4.397, 22.842], [5.914, 2.648, 21.743], [7.433, 4.295, 19.203], [9.723, 6.148, 23.265], [7.48, 7.443, 18.441], [3.43, 6.366, 19.294], [4.797, 4.397, 21.451], [2.072, 0.896, 21.251], [9.687, 3.832, 17.051], [0.662, 6.149, 21.739], [2.031, 9.652, 23.212], [3.324, 4.396, 22.839], [7.282, 2.651, 23.221], [7.325, 4.394, 21.258], [5.826, 0.73, 17.571], [2.598, 4.409, 19.219], [-0.09, 5.926, 17.639], [7.324, 0.903, 21.258], [0.972, 2.777, 19.577], [7.324, 7.898, 21.257], [4.472, 9.647, 23.262], [3.325, 0.896, 22.837], [4.404, 4.42, 18.136], [5.911, 6.147, 21.741], [6.076, 2.56, 19.574], [3.326, 7.896, 22.84], [7.281, 9.651, 23.212], [6.588, 6.09, 17.01], [2.074, 4.4, 21.252], [0.902, 9.69, 19.67], [8.576, 7.897, 22.841], [9.725, 2.647, 23.262], [10.045, 0.897, 21.447], [6.135, 9.865, 19.717], [8.881, 7.1, 16.652], [4.472, 2.645, 23.265], [3.42, 2.339, 18.926], [3.138, 2.27, 16.375], [2.066, 0.877, 19.183], [7.282, 6.149, 23.214], [1.762, 3.412, 14.338], [0.951, 5.991, 19.481], [2.074, 7.898, 21.256], [0.662, 9.648, 21.737], [8.577, 0.898, 22.841], [8.338, 7.188, 14.055], [3.194, 7.985, 14.676], [9.899, 7.988, 14.836], [10.096, 2.476, 18.301], [5.524, 1.329, 13.841], [0.894, 6.659, 15.563], [1.029, 9.135, 15.831], [2.449, 4.1, 15.836], [6.028, 4.308, 14.377], [3.982, 6.425, 14.224], [8.673, 2.646, 19.508], [9.078, 9.737, 15.452], [8.702, 1.214, 17.396], [2.85, 7.604, 17.211], [5.792, 6.117, 14.293], [7.787, 1.562, 14.533], [7.47, 6.334, 15.381], [0.363, 1.203, 14.564], [5.0, 9.738, 18.303], [5.906, 3.409, 12.777], [6.929, 3.378, 17.447]]}, "run_times": ["melt and quench of 2 cells with the learned potential PET-MAD, 64 runs (165 atoms): 4,170 to 7,216 s each on 4 vCPUs (AMD EPYC).", "r²SCAN relaxation, 128 runs (165 atoms): 129 to 1,462 s each on 16 vCPUs (AMD EPYC, Intel Xeon).", "HSE06 single point, 4 runs (165 atoms): 573 to 1,313 s each on 16 vCPUs (AMD EPYC, Intel Xeon)."]}